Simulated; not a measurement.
{"formula": "NH4CoPO4·H2O", "space_group": "Pmn2_1", "property": "electric field gradients and quadrupole couplings", "method": {"name": "r²SCAN+U+rVV10 (U = 2.3 eV on Co)", "program": "dft", "known_error": "In our tests on 74 crystals, none a known magnet or with a U, 83 quadrupole couplings lay typically 10% from the measured ones, but small ones can be far off, and in four salts with nearly degenerate d orbitals Fe's Mössbauer splittings were mostly 1.6 to 3 times too large."}, "notes": ["The gradients are for atoms at rest. Vzz is the tensor's principal value of largest size. A coupling is the size of eQVzz/h, for the isotope's tabulated quadrupole moment Q (Stone, IAEA, INDC(NDS)-0833, 2021). A site's number counts its element's sites in the structure's order.", "The gradients are those of the magnetic state, whose order, uneven filling of the orbitals or slight distortion can give a site a gradient or an asymmetry that the structure's symmetry forbids. Where it makes a site's atoms differ, the largest is given. An NQR line leaves out the hyperfine field of that order, which would split it.", "Our tests had no ²H, and no ¹⁴N in a molecule. Where water or a CH₃, NH₃ or NH₄ group turns, a measured coupling is an average, and can be far smaller.", "The remaining notes are on the crystal's structure and ground state.", "In our tests on oxides, the gap in r²SCAN with a U missed measured ones by 0.5 eV on average, and was about as often too wide as too narrow.", "r²SCAN+U+rVV10 can choose the wrong magnetic order, or give one to a crystal that really has none."], "caution": "Some of these results are doubtful; see the notes after them.", "structure": {"cell": {"a": 5.592, "b": 8.73, "c": 4.752}, "sites": [["N", "2a", 0, 0.0269, 0], ["H", "2a", 0, 0.9615, 0.1844], ["H", "2a", 0, 0.9555, 0.8238], ["H", "4b", 0.1389, 0.3103, 0.4373], ["H", "4b", 0.1518, 0.0932, 0.9952], ["Co", "2a", 0, 0.4741, 0.8649], ["P", "2a", 0, 0.6929, 0.4379], ["O", "2a", 0, 0.2953, 0.5592], ["O", "2a", 0, 0.6656, 0.123], ["O", "2a", 0, 0.8662, 0.4977], ["O", "4b", 0.2199, 0.6169, 0.5856]], "relaxed_in": "r²SCAN+U+rVV10 (U = 2.3 eV on Co)", "starting_structure": "a measured one from the Crystallography Open Database"}, "values": {"sites": {"N": {"Vzz_1e21_V_per_m2": 0.99, "asymmetry": 0.87, "isotope": "14N", "quadrupole_coupling_size_MHz": 0.489, "highest_NQR_line_MHz": 0.473}, "H1": {"Vzz_1e21_V_per_m2": 2.28, "asymmetry": 0.04, "isotope": "2H", "quadrupole_coupling_size_MHz": 0.157, "highest_NQR_line_MHz": 0.119}, "H2": {"Vzz_1e21_V_per_m2": 2.35, "asymmetry": 0.05, "isotope": "2H", "quadrupole_coupling_size_MHz": 0.163, "highest_NQR_line_MHz": 0.124}, "H3": {"Vzz_1e21_V_per_m2": 3.6, "asymmetry": 0.07, "isotope": "2H", "quadrupole_coupling_size_MHz": 0.249, "highest_NQR_line_MHz": 0.191}, "H4": {"Vzz_1e21_V_per_m2": 2.96, "asymmetry": 0.01, "isotope": "2H", "quadrupole_coupling_size_MHz": 0.205, "highest_NQR_line_MHz": 0.154}, "Co": {"Vzz_1e21_V_per_m2": 10.1, "asymmetry": 0.38, "Vzz_axis": "at 57° to its shortest bond (to O)", "isotope": "59Co", "quadrupole_coupling_size_MHz": 103, "highest_NQR_line_MHz": 21.7}, "P": {"Vzz_1e21_V_per_m2": -1.68, "asymmetry": 0.83}, "O1": {"Vzz_1e21_V_per_m2": -12.0, "asymmetry": 0.85, "isotope": "17O", "quadrupole_coupling_size_MHz": 7.41, "highest_NQR_line_MHz": 2.01}, "O2": {"Vzz_1e21_V_per_m2": 8.69, "asymmetry": 0.18, "isotope": "17O", "quadrupole_coupling_size_MHz": 5.38, "highest_NQR_line_MHz": 1.6}, "O3": {"Vzz_1e21_V_per_m2": 7.57, "asymmetry": 0.08, "isotope": "17O", "quadrupole_coupling_size_MHz": 4.69, "highest_NQR_line_MHz": 1.4}, "O4": {"Vzz_1e21_V_per_m2": 7.79, "asymmetry": 0.47, "isotope": "17O", "quadrupole_coupling_size_MHz": 4.82, "highest_NQR_line_MHz": 1.39}}}, "ground_state": {"method": "r²SCAN+U+rVV10", "program": "dft", "energy_above_hull_meV_per_atom": 0, "magnetic_order": "antiferromagnetic"}, "notes_on_the_results": {"notes": ["By Löwdin's projections, Co's d orbitals hold 7.22 electrons, and dxy + dx²−y² − (dxz + dyz)/2 − dz² is +0.38, with z along the axis of Vzz. These counts move charge from anions to cations, so they compare only between sites with like neighbours, and to about 0.03 electron. A positive imbalance makes Vzz more positive, but uneven p orbitals, which aren't counted, often outweigh it.", "Where the asymmetry is near 1, Vzz's sign and axis say little.", "The remaining notes are on the crystal's structure and ground state.", "The electrons with a U may settle in several states, and this is the lowest that a search found in this cell."]}, "run_times": {"this_property": ["r²SCAN+U+rVV10 single point with electric field gradients (28 atoms, 180 k-points, spin-polarised): 48 s on 16 vCPUs (AMD EPYC).", "r²SCAN+U+rVV10 single point (28 atoms, 180 k-points, spin-polarised): 48 s on 16 vCPUs (AMD EPYC).", "Together these used 26 vCPU-minutes."]}}